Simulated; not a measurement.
{"formula": "Rh3Ir", "space_group": "Cmmm", "property": "electric field gradients and quadrupole couplings", "method": {"name": "r²SCAN", "program": "dft", "known_error": "These runs use's own PAW data, which differ from the ground state's."}, "notes": ["The gradients are for atoms at rest. Vzz is the tensor's principal value of largest size. A coupling is the size of eQVzz/h, for the isotope's tabulated quadrupole moment Q (Stone, IAEA, INDC(NDS)-0833, 2021). A site's number counts its element's sites in the structure's order.", "Spin–orbit coupling is left out, which can move the gradients at and beside Ir. In our tests it moved some heavy elements' by next to nothing, and Bi's in Bi₂Se₃ by over half."], "caution": "Some of these results are doubtful; see the notes after them.", "structure": {"cell": {"a": 5.387, "b": 7.627, "c": 2.693}, "sites": [["Rh", "2a", 0, 0, 0], ["Rh", "4f", 0.25, 0.25, 0.5], ["Ir", "2b", 0.5, 0, 0]], "relaxed_in": "r²SCAN", "starting_structure": "a calculated one from the Alexandria database"}, "values": {"sites": {"Rh1": {"Vzz_1e21_V_per_m2": -0.42, "asymmetry": 0.67}, "Rh2": {"Vzz_1e21_V_per_m2": -0.48, "asymmetry": 0.52}, "Ir": {"Vzz_1e21_V_per_m2": -2.21, "asymmetry": 0.4, "Vzz_axis": "along c (towards a neighbouring Ir)", "isotope": "191Ir", "quadrupole_coupling_size_MHz": 43.6, "highest_NQR_line_MHz": 22.4}}}, "ground_state": {"method": "r²SCAN", "program": "dft", "energy_above_hull_meV_per_atom": 6, "magnetic_order": "none"}, "notes_on_the_results": {"notes": ["At Ir, a coarser mesh of k-points changes the gradient by 5%.", "By Löwdin's projections in the DFT code, Ir's d orbitals hold 7.83 electrons, and dxy + dx²−y² − (dxz + dyz)/2 − dz² is +0.04, with z along the axis of Vzz. These counts move charge from anions to cations, so they compare only between sites with like neighbours, and to about 0.03 electron. A positive imbalance makes Vzz more positive, but uneven p orbitals, which aren't counted, often outweigh it.", "The gradient at Ir is less sure than the known error says.", "At Rh1 and Rh2, a coarser mesh of k-points may change the gradient by up to a quarter, or by 0.04 × 10²¹ V/m² where it is small."]}, "run_times": {"this_property": ["r²SCAN single point with electric field gradients (4 atoms, 18,522 k-points): 1.8 min on 16 vCPUs (Intel Xeon).", "r²SCAN single point with electric field gradients on a coarser k-mesh as a check (4 atoms, 6,750 k-points): 1.7 min on 4 vCPUs (Intel Xeon).", "r²SCAN single point (4 atoms, 3,920 k-points): 58 s on 4 vCPUs (Intel Xeon).", "Together these used 40 vCPU-minutes."]}}